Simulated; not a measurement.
{"formula": "BaSrTiS4", "space_group": "P2_1/m", "property": "large polarons", "method": {"name": "r²SCAN+rVV10, by Fröhlich's model and Feynman's solution of it, from the band masses, the Born charges and the vibrations at Γ, with the response to a field in r²SCAN", "program": "dft", "known_error": "In our tests on six simple semiconductors and halides, the electrons' coupling lay within 20% of the value that follows from measurements in five (listed by Devreese, arXiv:cond-mat/0004497) and was half of it in CuCl (whose measured phonon we took from memory), and holes, edges of d or f bands and compounds of Pb, Bi or Po weren't tested."}, "notes": ["The remaining notes are on the crystal's structure and ground state.", "The gap in r²SCAN+rVV10 is typically 20 to 30% too narrow, by our tests."], "caution": "Some of these results are doubtful; see the notes after them.", "values": {"electron_frohlich_coupling": null, "electron_polaron_binding_meV": null, "electron_polaron_mass_m_e": null, "hole_frohlich_coupling": null, "hole_polaron_binding_meV": null, "hole_polaron_mass_m_e": null, "mean_longitudinal_polar_phonon_meV": null}, "structure": {"cell": {"a": 6.799, "b": 6.709, "c": 8.652, "beta": 108.51}, "sites": [["Ba", "2e", 0.2219, 0.25, 0.4296], ["Sr", "2e", 0.2805, 0.25, 0.9515], ["Ti", "2e", 0.7203, 0.25, 0.8062], ["S", "2e", 0.902, 0.25, 0.0715], ["S", "2e", 0.9188, 0.25, 0.6399], ["S", "4f", 0.503, 0.0059, 0.2508]], "relaxed_in": "r²SCAN+rVV10", "starting_structure": "a calculated one from the Alexandria database"}, "ground_state": {"method": "r²SCAN+rVV10", "program": "dft", "energy_above_hull_meV_per_atom": 20, "magnetic_order": "none"}, "notes_on_the_results": {"notes": ["A vibration at Γ is too near zero to tell whether the crystal would distort. It lies at 11i cm⁻¹, and its kinetic energy is 65% S and 33% Sr. The model can't be solved with that vibration. ε∞, which doesn't depend on the vibrations, is 4.90."]}, "run_times": {"this_property": ["r²SCAN+rVV10 finite-difference Γ-point phonons with their ground state (14 atoms, 48 k-points): 2.5 min on 16 vCPUs (Intel Xeon).", "r²SCAN DFPT permittivity and Born charges with their ground state (14 atoms, 48 k-points, further k-points of its own for the field's response): 29 s on 16 vCPUs (AMD EPYC).", "r²SCAN+rVV10 single point with band energies, 2 runs (14 atoms, 24 k-points, bands at 197 k-points): 22 to 27 s each on 16 vCPUs (Intel Xeon).", "r²SCAN+rVV10 single point with band energies, 2 runs (14 atoms, 24 k-points, bands at 1 k-point): 13 to 14 s each on 4 vCPUs (Intel Xeon).", "Together these used 62 vCPU-minutes."]}}